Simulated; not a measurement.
{"formula": "TiMnIrGe", "space_group": "F-43m", "property": "surface energy and band edges", "of": {"face": "(1 0 0)", "termination": "half a plane of MnIr, with TiGe at 1.49 Å beneath it as cut"}, "method": {"name": "r²SCAN on a slab, with HSE06 for the band edges that are marked so", "program": "dft", "known_error": "In our tests on ten faces, ionisation energies were on average 0.4 eV off in HSE06 and 0.8 in r²SCAN, and up to 1.1 and 1.7 too low (MgO), and seven faces' affinities 0.3 and 0.4 eV off on average, and up to 0.9 and 1.2; the surface energy is untested."}, "notes": ["The slab has no spin, so any moment that Mn would take up at the face is left out.", "The band edges given are the crystal's own.", "The surface stress is rough: in our test on one face of a metal, it went from 0.8 to 1.9 N/m with the mesh and the thickness.", "The cut leaves half of one plane on each side, and a face that ends in a whole plane can have very different values.", "The slab is bare and stoichiometric. A learned potential (PET-OMat) chose its cut and starting positions, from which r²SCAN relaxed it, with its middle held. A reconstruction may have been missed.", "The values leave out spin–orbit coupling.", "The remaining notes are on the crystal's structure and ground state.", "In an intermetallic compound, boride, carbide or silicide of a transition metal, the gap in r²SCAN can be too wide as well as too narrow."], "caution": "Some of these results are doubtful; see the notes after them.", "structure": {"cell": {"a": 5.969}, "sites": [["Ti", "4a", 0, 0, 0], ["Mn", "4c", 0.25, 0.25, 0.25], ["Ir", "4d", 0.75, 0.75, 0.75], ["Ge", "4b", 0.5, 0.5, 0.5]], "relaxed_in": "r²SCAN", "starting_structure": "a calculated one from the Open Quantum Materials Database", "slab": {"atoms": 56, "thickness_A": 20.9, "surface_cell": {"a": 5.97, "b": 5.97, "gamma": 90.0}}}, "values": {"surface_energy_J_per_m2": 2.83, "ionisation_energy_eV": 3.64, "electron_affinity_eV": 3.17, "ionisation_energy_hse06_eV": 3.66, "electron_affinity_hse06_eV": 2.41, "work_function_eV": 3.8, "gap_at_face_eV": 0.0, "tensile_surface_stress_averaged_over_directions_N_per_m": 3.2, "outer_atoms_move_out_from_slab_middle_A": {"Mn": -0.27, "Ir": -0.26}}, "ground_state": {"method": "r²SCAN", "program": "dft", "energy_above_hull_meV_per_atom": 134, "magnetic_order": "none"}, "notes_on_the_results": {"notes": ["The face has states of its own at the Fermi level. Moments or a larger reconstruction could open a gap and lower the energy.", "In the slab's middle the Fermi level lies 0.2 eV under the crystal's gap. In a thick crystal, charge would pass between the face and the inside and bend the bands, so the ionisation energy and the affinity may be too low by about as much.", "The band edges in HSE06 rest on its gap for the crystal, of 1.25 eV. In our tests on eight semiconductors of Ru or Ir, HSE06's gaps were 0.3 eV wider than measured on average, and r²SCAN's were the nearer in six.", "HSE06 was run on a mesh that is coarse for a slab with no gap, so its band edges are less sure.", "The cut breaks 11.2 Ir–Ge (2.58 Å), 11.2 Mn–Ge (2.58 Å), 11.2 Ti–Ge (2.98 Å), 11.2 Ti–Ir (2.58 Å) and 11.2 Ti–Mn (2.58 Å) bonds per nm², besides 22.5 Mn–Ir (2.98 Å) contacts, for the two new faces together.", "Another cut of this face, which the learned potential puts about as low or lower, wasn't calculated to the end or failed a check."]}, "run_times": {"this_property": ["The learned potential PET-OMat, first guess at the structure, which DFT may not use (4 atoms): 9 s on 4 vCPUs (AMD EPYC).", "The learned potential PET-OMat, screening and relaxations of candidate slabs, 3 runs (at most 128 atoms): from 33 s (1 face) to 89 s (7 faces) on 16 vCPUs (AMD EPYC), summing to 2.6 min.", "r²SCAN relaxation in a fixed cell, 9 runs (cell with vacuum): from 15 s (20 atoms, 36 k-points, 6 steps) to 71 s (56 atoms, 49 k-points, 4 steps) on 16 vCPUs (AMD EPYC), summing to 5.6 min.", "r²SCAN single point, 8 runs (cell with vacuum): from 24 s (20 atoms, 169 k-points) to 1.7 min (56 atoms, 100 k-points) on 16 vCPUs, summing to 7.2 min.", "r²SCAN single point, 11 runs: from 11 s (4 atoms, 490 k-points) to 89 s (8 atoms, 2,200 k-points) on 4 vCPUs (AMD EPYC), summing to 8.5 min.", "HSE06 single point with band energies (4 atoms, 7×7×7 k-mesh, bands at 3 k-points): 14 s on 16 vCPUs (AMD EPYC).", "r²SCAN single point with band energies (4 atoms, 7×7×7 k-mesh, bands at 1 k-point): 4 s on 4 vCPUs (AMD EPYC).", "HSE06 single point, 2 runs (cell with vacuum): 1.7 min (28 atoms, 20 k-points) and 4.5 min (40 atoms, 16 k-points) on 16 vCPUs (AMD EPYC).", "HSE06 single point (20 atoms, 25 k-points, cell with vacuum): 13 min on 16 vCPUs (AMD EPYC).", "Together these used 9.8 vCPU-hours.", "These runs were for 4 cuts of its faces together."]}}